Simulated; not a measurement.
{"formula": "Sc4Co3Ir", "space_group": "Pmmm", "property": "magnetic moments under pressure", "method": {"name": "r²SCAN, from cells of slightly less and more volume with the shape and atoms relaxed, at 0 K", "program": "dft", "known_error": "In our tests of r²SCAN on three strongly magnetic metals, the net moment's fall with pressure was within 12% of the measured one in two of them, but three times too small in YFe₂, and in 29 crystals whose d ln m/d ln V was 1 or more, another meta-GGA found no magnetic order in half, and typically differed by a factor of two in the rest."}, "notes": ["The values leave out spin–orbit coupling.", "The remaining notes are on the crystal's structure and ground state.", "r²SCAN puts the magnetic metals Cr, Fe and Co too low in energy beside many of their compounds, so one that has been made can seem unstable, most of all where that element is among its competing phases.", "r²SCAN can give a metal moments that are too large, or that the real one lacks, and can choose the wrong order."], "caution": "The crystal's structure or ground state is in some doubt; see the notes after the results.", "structure": {"cell": {"a": 3.169, "b": 4.47, "c": 8.941}, "sites": [["Sc", "1a", 0, 0, 0], ["Sc", "1c", 0, 0, 0.5], ["Sc", "2r", 0, 0.5, 0.2462], ["Co", "1f", 0.5, 0.5, 0], ["Co", "2s", 0.5, 0, 0.2487], ["Ir", "1h", 0.5, 0.5, 0.5]], "relaxed_in": "r²SCAN", "starting_structure": "a calculated one from the Alexandria database"}, "values": {"log_moment_slope_with_log_volume": 1.85, "hydrostatic_bulk_modulus_GPa": 116}, "ground_state": {"method": "r²SCAN", "program": "dft", "energy_above_hull_meV_per_atom": 12, "magnetic_order": "antiferromagnetic"}, "notes_on_the_results": {"notes": ["With 2% less and more volume (steps of 0.02 in ln V), and the shape and atoms relaxed, in the same magnetic order, the pressure changes by +2.41 and −2.21 GPa, which is a bulk modulus of 116 GPa. Each 1% of volume changes a by 0.32%, b by 0.32% and c by 0.36%.", "The integral of the spin density's size, which is 0.68 μB per atom, changes by −3.76% when squeezed and by +3.65% when stretched, so d ln m/d ln V is 1.85.", "The remaining notes are on the crystal's structure and ground state.", "In its magnetic order, a distortion strains the crystal by up to 1.0% and shifts atoms by up to 0.02 Å, which is averaged out in the structure that is given."]}, "run_times": {"this_property": ["r²SCAN relaxation in a fixed cell, 7 runs (16 atoms, 352 k-points, spin-polarised): from 60 s to 2.9 min (both of those: 2 steps) on 16 vCPUs, summing to 11 min."]}}